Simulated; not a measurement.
{"subject": "Diffusion of one Ir adatom on Al(110)", "series": ["Adatoms on Al(110), in which the adatom changes", "Ir adatoms on metals' fcc (110) faces, in which the substrate's metal changes"], "substrate": "The cell has Al₈₄ and one adatom, in 11.28 × 11.97 Å at 90°, and is 24.0 Å high. It was cut from the fcc crystal (a = 3.990 Å in r²SCAN+rVV10), with close-packed rows along x, and its lowest 36 atoms are held. The clean slab was relaxed in each semilocal method, also from one random shake, which found nothing lower by over 0.02 eV. No other reconstruction was tried, whatever the real face does.", "method": {"r²SCAN+rVV10": "Plane-wave PAW in the DFT code, with a cutoff of 570 eV (the middle of a smooth one), 3 × 3 k-points centred on Γ, Gaussian smearing of 0.15 eV extrapolated to zero, and a dipole correction. Sites and saddles were run without spin, unless a test of each found a lower magnetic state. Each site and saddle is converged to 0.03 eV/Å on DFT's own forces, and each saddle's DFT curvature along its path is negative or nearly zero, unless a doubt says otherwise. Forces had an SCF tolerance of 1e-6 eV an atom, which is looser than the default. Each energy had the default, and the program's search for lower electronic states.", "PBEsol": "Converged in the same way at its own lattice constant (+0.6%), with a cutoff of 420 eV. Its points began at r²SCAN+rVV10's, and it had no search of its own for other sites or paths.", "RPBE": "Converged in the same way at its own lattice constant (+1.9%), with a cutoff of 420 eV. Its points began at r²SCAN+rVV10's, and it had no search of its own for other sites or paths.", "search": "The learned potential PET-MAD-S v1.6.0, corrected to this case's 34 r²SCAN+rVV10 points, proposed the structures. From 7 unlike places it found 2 sites and traced 5 paths between sites, and 6 exchanges with one surface atom, of which DFT followed the lowest if it came within about 0.6 eV of the hops. Every energy here is DFT's, but which sites a saddle joins, and the stability of each point in other directions, rest on that corrected potential.", "left_out": "The energies have no zero-point or thermal part, and no spin–orbit coupling. The cell is neutral, and the surface has no defects but those named."}, "known_errors": ["Against 87 measured barriers on flat faces, mostly of metals, r²SCAN+rVV10's median error is 26% (0.08 eV), more often too high than too low, which misses our mark of 20%. Between cases that share an adatom or a substrate and differ by over 0.1 eV, it has the right order in 169 of 186 pairs, with a mean error of 47% of the mean difference. The measurements have errors too, and those of different laboratories sometimes differ severalfold. On the 67 that all three have, the median errors are 25% in r²SCAN+rVV10, 26% in PBEsol and 19% in RPBE.", "Against 26 measured adsorption energies of metal atoms, nearly all on metals, r²SCAN+rVV10's median error is 26% (0.53 eV; always guessing the measured median gives 15%), and it binds too strongly in 21. That misses our mark of 10%.", "A harder search from other starts, begun on another potential, was made for 24 random cases of this sort. It changed none of 31 barriers by over 0.03 eV, and 2 more had a value in only one of the searches. Rearranged structures are only met by chance, and it met one over 0.1 eV below the usual search's lowest in 1 of those cases. In one its lowest site was 1.6 eV (20%) higher.", "In 15 random cases on flat metals, two more layers with a finer k-mesh and more vacuum changed barriers by a mean of 0.01 eV (2% of their mean size) and at most 0.03 eV, and adsorption energies by a mean of 0.04 eV (1% or less of their mean size) and at most 0.14 eV. In 1 case the larger cell gave no barrier. In one more the two cells' lowest sites were unlike structures, 2.8 eV apart.", "In 11 random cases on flat metals, a wider cell changed barriers by a mean of 0.01 eV (3% of their mean size) and at most 0.07 eV, and adsorption energies by a mean of 0.04 eV (1% of their mean size) and at most 0.11 eV. In one more the two cells' lowest sites were unlike structures, 1.1 eV apart."], "meanings": "An adsorption energy is from the clean slab and the free atom, and is negative where the atom binds. A barrier for hopping is the highest saddle on the lowest route that was found from the adatom's lowest site to a copy of it, less that site's energy. A structure counts as rearranged, and not as a site, if an atom of the slab has left its place, or if the adatom lies over 2 Å below where it would touch the slab from above (by covalent radii). In an exchange the adatom takes a surface atom's place, and that atom becomes the adatom. Its barrier also counts from the lowest site.", "doubts": ["Some of these results are doubtful; see the notes after them."], "energies_eV": {"barrier for hopping, in any other direction": {"r²SCAN+rVV10": 2.184, "PBEsol": 2.114, "RPBE": 1.737}, "barrier for exchange with a surface atom": {"r²SCAN+rVV10": 0.5, "PBEsol": 0.424, "RPBE": 0.435}, "adsorption energy": {"r²SCAN+rVV10": -8.477, "PBEsol": -9.272, "RPBE": -7.681}, "adsorption energy in the rearranged structure": {"r²SCAN+rVV10": -9.233}}, "not_found": ["r²SCAN+rVV10 has no barrier for hopping in the easiest direction, as it didn't converge on a saddle at the top of the path."], "agreement_between_methods": ["The adsorption energy spans 1.591 eV among these 3 methods, or 19% of their mean size.", "They agree on the sign of each energy that more than one of them gives."], "rates_per_second": {"about": "At 25, 100, 250 and 400 °C, for crossing one copy of that saddle from the site that its barrier counts from, by transition-state theory with no tunnelling or recrossing. The prefactors haven't been checked against measurements, and an error of 0.1 eV in a barrier changes a rate 49-fold at 25 °C and 5.6-fold at 400 °C.", "hopping, in any other direction": {"prefactor": "6.2e12, 7.8e12, 1.1e13, 1.4e13 (assumed to be kT/h, so these rates may be tenfold off or more)", "r²SCAN+rVV10": "7.5e-25, 2.5e-17, 1.0e-8, 6.2e-4", "PBEsol": "1.1e-23, 2.2e-16, 4.7e-8, 2.1e-3", "RPBE": "2.7e-17, 2.7e-11, 2.0e-4, 1.4e0", "fastest_over_slowest": "3.6e7, 1.1e6, 2.0e4, 2.2e3"}, "exchange with a surface atom": {"prefactor": "6.2e12, 7.8e12, 1.1e13, 1.4e13 (assumed to be kT/h, so these rates may be tenfold off or more)", "r²SCAN+rVV10": "2.2e4, 1.4e6, 1.7e8, 2.5e9", "PBEsol": "4.2e5, 1.5e7, 9.0e8, 9.4e9", "RPBE": "2.8e5, 1.0e7, 7.0e8, 7.8e9", "fastest_over_slowest": "19, 11, 5.4, 3.7"}}, "routes_in_r²SCAN+rVV10": {"barrier for hopping, in any other direction": "The route runs across the close-packed rows. On the corrected potential the route has 1 move, of 4.0 Å, and advances by (0.0, -4.0) Å.", "barrier for exchange with a surface atom": "On the corrected potential the Al atom that is pushed out ends 4.3 Å from where the adatom was, across the close-packed rows."}, "sites_and_saddles_in_r²SCAN+rVV10": {"lowest site": {"place": "0.5 Å from a hollow of the trough", "nearest_neighbours_A": "1 Al at 2.32, 2 Al at 2.44, 2 Al at 2.55, 1 Al at 2.62", "height_over_the_clean_slab's_outermost_atom_A": 0.52, "most_displaced_atom_of_the_slab": "Al, by 0.44 Å", "adatom's_Hirshfeld_moment_muB": 0.0, "change_in_the_work_function_eV": 0.12, "atoms_around_the_adatom_A": "Ir 0.00 0.00 0.00; Al 0.61 0.00 -2.23; Al -0.99 -2.21 -0.32; Al -0.99 2.21 -0.32; Al 1.87 -1.67 -0.43; Al 1.87 1.68 -0.43; Al -2.16 0.00 -1.48; Al -0.91 2.06 -3.29; Al -0.91 -2.06 -3.29; Al 3.46 0.00 -2.00"}, "saddle of the hop in another direction": {"energy_over_the_lowest_site_eV": 2.184, "nearest_neighbours_A": "2 Al at 2.29, 2 Al at 2.43", "height_over_the_clean_slab's_outermost_atom_A": 1.4, "most_displaced_atom_of_the_slab": "Al, by 0.99 Å, with its neighbours 1 Ir at 2.43 Å", "adatom's_Hirshfeld_moment_muB": 0.0, "change_in_the_work_function_eV": 0.08, "adatom's_rough_share_of_the_motion_along_the_path": 0.29, "atoms_around_the_adatom_A": "Ir 0.00 0.00 0.00; Al 2.01 0.00 -1.11; Al -2.01 0.00 -1.10; Al 0.00 -1.69 -1.74; Al 0.00 1.70 -1.74; Al 1.36 0.00 -3.98; Al -1.36 0.00 -3.99"}, "saddle of the exchange": {"energy_over_the_lowest_site_eV": 0.5, "nearest_neighbours_A": "1 Al at 2.31, 2 Al at 2.44, 1 Al at 2.48, 1 Al at 2.53", "height_over_the_clean_slab's_outermost_atom_A": 0.08, "most_displaced_atom_of_the_slab": "Al, by 1.03 Å, with its neighbours 1 Ir at 2.44, 1 Al at 2.65 Å", "adatom's_Hirshfeld_moment_muB": 0.0, "change_in_the_work_function_eV": 0.13, "adatom's_rough_share_of_the_motion_along_the_path": 0.32, "atoms_around_the_adatom_A": "Ir 0.00 0.00 0.00; Al -1.23 -0.67 -1.84; Al 0.69 2.30 0.43; Al 2.02 -0.53 -1.27; Al 0.51 -2.43 0.03; Al -2.18 1.28 -0.13; Al 0.43 1.40 -2.45; Al -2.32 -2.33 -0.04; Al 3.37 1.60 -0.01; Al 0.46 -2.62 -2.88; Al -1.00 3.51 -1.43; Al -2.41 1.50 -2.92; Al -3.88 -0.54 -1.46"}, "end of the exchange": {"nearest_neighbours_A": "1 Al at 2.46, 2 Al at 2.54, 1 Al at 2.58, 1 Al at 2.59, 1 Al at 2.61, 1 Al at 2.67, 1 Al at 2.71", "height_over_the_clean_slab's_outermost_atom_A": -0.4, "most_displaced_atom_of_the_slab": "Al, by 2.40 Å, with its neighbours 1 Ir at 2.54, 1 Al at 2.65, 1 Al at 2.73, 1 Al at 2.76 Å", "place": "in the place of the atom that it pushed out", "adatom's_Bader_charge_e": -4.39, "adatom's_Hirshfeld_moment_muB": 0.0, "change_in_the_work_function_eV": 0.13, "atoms_around_the_adatom_A": "Ir 0.00 0.00 0.00; Al 0.03 0.11 -2.46; Al -0.87 -1.78 1.59; Al 1.39 -1.94 -0.86; Al -1.37 2.03 -0.78; Al -1.38 -1.90 -1.09; Al 1.37 2.06 -0.81; Al 2.64 0.05 0.41; Al -2.67 -0.03 0.45; Al -2.83 0.11 -2.41; Al 2.86 0.10 -2.41; Al 0.09 -4.00 0.53; Al 0.02 4.14 0.43"}, "other site 1": {"energy_over_the_lowest_site_eV": 0.104, "place": "a hollow of the trough", "nearest_neighbours_A": "1 Al at 2.34, 4 Al at 2.46", "height_over_the_clean_slab's_outermost_atom_A": 0.83, "most_displaced_atom_of_the_slab": "Al, by 0.23 Å", "adatom's_Bader_charge_e": -3.34, "adatom's_Hirshfeld_moment_muB": 0.0, "change_in_the_work_function_eV": 0.15, "atoms_around_the_adatom_A": "Ir 0.00 0.00 0.00; Al 0.00 0.00 -2.34; Al 1.48 -1.84 -0.69; Al -1.48 -1.83 -0.69; Al 1.48 1.84 -0.69; Al -1.48 1.84 -0.69; Al 2.88 0.00 -2.25; Al -2.89 0.00 -2.25"}}, "clean_surface": {"work_function_eV": {"r²SCAN+rVV10": 4.03, "PBEsol": 4.01, "RPBE": 3.91}}, "free_atom": {"moment_muB": {"r²SCAN+rVV10": 3.0, "PBEsol": 3.0, "RPBE": 3.0}}, "notes_on_the_results": {"doubts": ["The search met a structure in which the atom has gone beneath the surface, or displaced or reacted with its atoms, and which is 0.76 eV lower in r²SCAN+rVV10. So any barriers are those of a metastable adatom. In r²SCAN+rVV10 that structure is the exchange's end."]}, "run_times": ["r²SCAN+rVV10 relaxation of a bulk metal in the DFT code (1 atoms): 7 s on 8 vCPUs (AMD EPYC).", "r²SCAN+rVV10 relaxation of a clean slab (84 atoms): 137 s on 16 vCPUs (AMD EPYC).", "search for sites and paths on the learned potential PET-MAD-S v1.6.0 (85 atoms): 1,445 s on 8 vCPUs (AMD EPYC).", "r²SCAN+rVV10 single points that steer the search in the DFT code, 6 runs (85 atoms): 12 to 15 s each on one H100.", "search for sites and paths on the learned potential PET-MAD-S v1.6.0, corrected to the DFT points so far, 3 runs (85 atoms): 577 to 1,054 s each on 8 vCPUs (AMD EPYC, Intel Xeon).", "r²SCAN+rVV10 points that settle a minimum, and its search for lower states, in the DFT code, 3 runs (85 atoms): 30 to 38 s each on one H100.", "r²SCAN+rVV10 points that settle a saddle, and its search for lower states, in the DFT code, 4 runs (85 atoms): 35 to 72 s each on one H100.", "r²SCAN+rVV10 single point of a clean slab, with the search for lower states, in the DFT code (84 atoms): 17 s on one H100.", "r²SCAN+rVV10 states of a free atom in the DFT code (1 atoms): 242 s on 8 vCPUs (AMD EPYC).", "PBEsol relaxation of a bulk metal in the DFT code (1 atoms): 5 s on 8 vCPUs (AMD EPYC).", "PBEsol relaxation of a clean slab, 2 runs (84 atoms): 12 to 55 s each on 16 vCPUs (AMD EPYC).", "PBEsol single point of a clean slab, with the search for lower states, in the DFT code (84 atoms): 99 s on 16 vCPUs (AMD EPYC).", "PBEsol states of a free atom in the DFT code (1 atoms): 30 s on 8 vCPUs (AMD EPYC).", "PBEsol points that settle a minimum, and its search for lower states, in the DFT code (85 atoms): 26 s on one H100.", "PBEsol points that settle a saddle, and its search for lower states, in the DFT code, 2 runs (85 atoms): 25 to 47 s each on one H100.", "RPBE relaxation of a bulk metal in the DFT code (1 atoms): 6 s on 8 vCPUs (AMD EPYC).", "RPBE relaxation of a clean slab, 2 runs (84 atoms): 13 to 66 s each on 16 vCPUs (AMD EPYC).", "RPBE single point of a clean slab, with the search for lower states, in the DFT code (84 atoms): 122 s on 16 vCPUs (AMD EPYC).", "RPBE states of a free atom in the DFT code (1 atoms): 49 s on 8 vCPUs (AMD EPYC).", "RPBE points that settle a minimum, and its search for lower states, in the DFT code (85 atoms): 29 s on one H100.", "RPBE points that settle a saddle, and its search for lower states, in the DFT code, 2 runs (85 atoms): 33 to 35 s each on one H100."]}